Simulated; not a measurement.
{"formula": "HfZrGa", "space_group": "Fmmm", "property": "lattice thermal conductivity", "of": {"temperature_K": 600}, "method": {"name": "the phonons' Boltzmann equation with three-phonon, four-phonon and isotope scattering but none by electrons, and wave-like tunnelling between branches, on forces from r²SCAN", "program": "The DFT code, phono3py 4.13 and FourPhonon 1.3, with our own scripts for the force constants", "known_error": "In our test on six metals, against the lattice's part in published calculations that have the electrons' scattering, three came within 15% and three were about 2 to 4 times too high, and four carbides and nitrides that we checked for their high values were 4 to 9 times too high."}, "notes": ["Hf and Zr are ordered here on sites with like surroundings, over which a real sample may mix them at random. The conductivity is the ordered model's. Scattering by disorder is left out, so the disordered alloy's may be several times lower, above all where it mixes unlike masses.", "The conductivity is a mean over directions, for the perfect lattice as it is at 0 K, whether or not that survives to this temperature.", "The force constants were fitted to the forces in 156 randomly displaced supercells, without the long-range forces of Born charges, which need a gap.", "In r²SCAN the crystal has no gap, or one of under 0.1 eV. Heat that electrons carry, which is most of a good metal's, is left out, and so is their scattering of phonons. In our test, InAs, InSb and black phosphorus, whose calculated gaps are under 0.1 eV, came within 13% of their measured conductivities. Cu, TiC and θ-TaN came within 15% of the lattice's part in published calculations that have that scattering, but W was 4 times as high. Al was about 2 to 3.5 times as high as published even without it.", "The strongest bonds set the cubic forces' share, which says little of a loosely held atom.", "The carriers' medians are weighted by the heat that each mode carries, and that of the free path needn't be the product of the other two. These medians follow whichever modes still carry the heat, so more scattering can raise them.", "Branches are counted from the lowest at each wavevector.", "The phonons' mesh has 2,156 wavevectors, and a listed mode's share of the heat is that of all its equivalent wavevectors together. The modes nearest Γ also stand for the longer waves that the mesh misses, so their shares, and those of the lowest frequencies, depend on the mesh.", "Tunnelling between branches is in the conductivity, and is left out of the shares of the heat and of the medians. Tunnelling isn't calculated again for any figure in grains, with one isotope or without four-phonon scattering.", "The grains' walls are taken to scatter every phonon.", "The heat capacity and the diffusivity too are the vibrations' alone.", "The supercells' electrons are smeared by 0.2 eV, which weakens any anomaly that comes from the Fermi surface.", "Wavevectors q are in the reciprocal axes of the conventional cell.", "The values leave out spin–orbit coupling."], "values": {"conductivity_W_per_m_K": 3.8, "conductivity_by_axis_W_per_m_K": {"a": 4.2, "b": 3.5, "c": 3.7}, "isotopically_pure_conductivity_W_per_m_K": 3.9, "conductivity_in_100_nm_grains_W_per_m_K": 2.9, "lattice_thermal_diffusivity_mm2_per_s": 1.9, "isochoric_heat_capacity_MJ_per_m3_K": 2.06, "heat_carriers": {"median_free_path_nm": 14, "median_speed_km_per_s": 2.2, "median_lifetime_ps": 6.0, "percent_of_heat_capacity_that_carries_half_the_heat": 2.5}, "frequency_below_which_heat_is_carried_cm-1": {"50%": 65, "90%": 139}, "percent_of_heat_by_frequency_cm-1": {"0 to 20": 7, "20 to 40": 21, "40 to 60": 18, "60 to 80": 18, "80 to 100": 9, "100 to 120": 9, "120 to 140": 9, "140 to 160": 4, "160 to 180": 2, "over 180": 4}, "percent_of_heat_by_branch": {"1": 23, "2": 21, "3": 27, "4": 3, "5": 3, "6": 2, "7 to 18": 22}, "modes_that_carry_the_most_heat": [{"branch": 3, "at": "q = (0, 1/7, 0)", "equivalent_wavevectors": 2, "frequency_cm-1": 22, "speed_km_per_s": 4.3, "lifetime_ps": 100, "percent_of_heat": 3.0}, {"branch": 3, "at": "q = (0, 0, 1/7)", "equivalent_wavevectors": 2, "frequency_cm-1": 23, "speed_km_per_s": 4.4, "lifetime_ps": 82, "percent_of_heat": 2.5}, {"branch": 3, "at": "q = (0, 1/7, 1/7)", "equivalent_wavevectors": 4, "frequency_cm-1": 31, "speed_km_per_s": 4.2, "lifetime_ps": 39, "percent_of_heat": 1.9}, {"branch": 3, "at": "q = (1/11, 0, 0)", "equivalent_wavevectors": 2, "frequency_cm-1": 26, "speed_km_per_s": 4.5, "lifetime_ps": 37, "percent_of_heat": 1.4}, {"branch": 1, "at": "q = (0, 1/7, 1/7)", "equivalent_wavevectors": 4, "frequency_cm-1": 17, "speed_km_per_s": 2.4, "lifetime_ps": 78, "percent_of_heat": 1.2}, {"branch": 3, "at": "q = (1/11, 1/7, 1/7)", "equivalent_wavevectors": 8, "frequency_cm-1": 43, "speed_km_per_s": 4.5, "lifetime_ps": 11, "percent_of_heat": 1.1}, {"branch": 1, "at": "q = (1/11, 0, 1/7)", "equivalent_wavevectors": 4, "frequency_cm-1": 20, "speed_km_per_s": 2.5, "lifetime_ps": 55, "percent_of_heat": 1.0}, {"branch": 1, "at": "q = (1/11, 1/7, 1/7)", "equivalent_wavevectors": 8, "frequency_cm-1": 21, "speed_km_per_s": 2.3, "lifetime_ps": 36, "percent_of_heat": 1.0}], "heat_capacity_weighted_anharmonic_linewidth_percent_of_frequency": 1.5, "cubic_forces_at_classical_thermal_displacements_percent_of_harmonic": 19, "four_phonon_percent_of_heat_carrying_phonons_scattering": 11, "tunnelling_percent_of_conductivity": 3}, "structure": {"cell": {"a": 5.378, "b": 9.338, "c": 9.521}, "sites": [["Hf", "8i", 0, 0, 0.1559], ["Zr", "8h", 0, 0.348, 0], ["Ga", "8f", 0.25, 0.25, 0.25]], "relaxed_in": "r²SCAN", "starting_structure": "a calculated one from the Alexandria database"}, "ground_state": {"method": "r²SCAN", "program": "dft", "energy_above_hull_meV_per_atom": 3, "magnetic_order": "none"}, "notes_on_the_results": {"notes": ["The conductivity would be 14% higher without four-phonon scattering, and 2% lower in the relaxation-time approximation.", "Our own correction for the longest sound waves, which phono3py's mesh samples poorly, gives 8% of the conductivity.", "A separate calculation of its harmonic spectrum, by frozen waves, found no imaginary mode at its own wavevectors."]}, "run_times": {"this_property": ["Drawing of randomly displaced supercells: 1 s on 4 vCPUs (AMD EPYC).", "r²SCAN single point, 136 runs: from 11 s (18 atoms, 48 k-points) to 78 s (30 atoms, 36 k-points) on 16 vCPUs, summing to 69 min.", "r²SCAN single point, 24 runs (18 atoms, 45 k-points): 34 to 89 s each on 4 vCPUs, summing to 22 min.", "phono3py and FourPhonon, phonon Boltzmann transport with three-phonon scattering and randomly sampled four-phonon processes, after a fit of force constants to given forces (6 atoms, 2,156 three-phonon q-points): 6.7 min on 16 vCPUs (AMD EPYC).", "Together these used 22 vCPU-hours."]}}